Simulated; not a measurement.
{"formula": "MoO3", "space_group": "Pna2_1", "property": "point defect", "of": {"defect": "S on O's site", "site": ["O", "4a", 0.1987, 0.2867, 0.4594]}, "method": {"name": "HSE06 supercell at one k-point, with the atoms held where r²SCAN left them after a search in PBEsol, and corrected for its size", "program": "VASP 6.6.1, with our DFT code for the band gap and the permittivities, and pydefect 0.10.1 for the correction", "known_error": "This sort of defect wasn't checked systematically, but donors' levels deeper than 0.1 eV were 0.3 eV from measured ones on average, and anion vacancies' 0.5 eV."}, "notes": ["No charge more positive than +4 was calculated, though it may reach one, so a level may be missing. An electron that might trap itself beside it wasn't sought. Only the nearest neighbours are listed, so longer bonds may be left out.", "In such a compound of Mo, HSE06's gap may be too wide as well as too narrow, and the levels' depths err with it.", "The remaining notes are on the crystal's structure and ground state.", "The gap in r²SCAN is typically 20 to 30% too narrow, by our tests."], "caution": "Some of these results are doubtful; see the notes after them.", "values": {"host_band_gap_eV": 3.08, "stable_charges": [4, 2, 0], "further_charges_may_be_stable": true, "transition_levels": [{"charges": "+4/+2", "above_valence_band_eV": 2.51, "below_conduction_band_eV": 0.57}, {"charges": "+2/0", "above_valence_band_eV": 2.6, "below_conduction_band_eV": 0.47}]}, "structure": {"cell": {"a": 5.587, "b": 5.423, "c": 7.164}, "sites": [["Mo", "4a", 0.0834, 0.006, 0], ["O", "4a", 0.0083, 0.9309, 0.2479], ["O", "4a", 0.1987, 0.2867, 0.4594], ["O", "4a", 0.2512, 0.7711, 0.5362]], "relaxed_in": "r²SCAN", "starting_structure": "a calculated one from the Alexandria database"}, "ground_state": {"method": "r²SCAN", "program": "our DFT code", "energy_above_hull_meV_per_atom": 0, "magnetic_order": "none"}, "notes_on_the_results": {"notes": ["Charges from +4 to −2 were calculated, in a supercell of 64 atoms whose images lie 10.6 Å apart. There, at one mean-value k-point, away from Γ, VASP relaxed 21 defect structures with PBEsol, and then, with r²SCAN, the best at each charge that the defect held. A relaxation stops, often at its first step in the second functional, once it is predicted to gain under 4 meV more in the first or 8 meV in the second, and that gain is counted. One that runs out of steps may have up to 50 meV left. The size correction (after Kumagai and Oba) uses a static permittivity of 10 to 125 by axis. Of three sites it is on the one that is lowest at a charge of 0, by 0.03 and 0.30 eV in PBEsol. Its other charges were started only there, and on another site its levels may differ.", "VASP then ran HSE06 on seven of the defect's structures and on the perfect cell, with the atoms held. Those are the states that were stable in r²SCAN or might become so, and the hybrid hasn't tested any other charge. The valence-band top is the perfect cell's highest level, moved by r²SCAN's step from its k-point to the true top, and the gap of 3.1 eV is HSE06's by our DFT code.", "As the Fermi level rises through the gap, the defect's charge goes from +4 to +2, then 0. (+4/+2) lies 2.51 eV above the valence-band top and 0.57 eV below the conduction-band bottom. It takes more than one electron at once (negative U), and there the charge +3 lies 0.21 eV higher. (+2/0) lies 2.60 eV above the valence-band top and 0.47 eV below the conduction-band bottom. It takes more than one electron at once, but there the charge +1 lies 0.09 eV higher, so near that a negative U isn't shown. No negative state was found to be stable in the gap (though the crossing (0/−1) lies only 0.04 eV inside the conduction band).", "Counting from the valence-band top, the study from r²SCAN's energies, in the same gap, has (+4/+2) at 2.37 eV; (+2/0) at 2.45 eV.", "At a charge of 0, it has 2 Mo at 2.17 to 2.54 Å, where O had 2 Mo at 1.73 to 2.26 Å, and lies 1.0 Å off the site. At a charge of +2, it has 1 O at 1.64 Å, where O had 1 Mo at 1.73 Å (of which 1 Mo is now 2.56 Å away), and lies 1.1 Å off the site, and one O atom has moved 0.8 Å towards the defect's site. At a charge of +4, it has 2 O at 1.55 to 1.60 Å, where O had 1 Mo at 1.73 Å (of which 1 Mo is now 2.59 Å away), and lies 1.9 Å off the site, and one O atom has moved 0.8 Å off its site.", "At a charge of +3, HSE06 leaves a force of 1.3 eV/Å, net of any in the perfect cell, on an atom of a localised state that misses being stable by 0.21 eV, so that state might gain up to some tenths of an eV by relaxing.", "At a charge of +4 and +3 at least one starting structure didn't settle, or rearranged the whole cell, and is left out."]}, "run_times": {"this_property": ["Our DFT code, r²SCAN single point (16 atoms, 48 k-points): 8 s on 4 vCPUs (AMD EPYC).", "Our DFT code, HSE06 single point with band energies (16 atoms, 54 k-points, bands at 3 k-points): 83 s on 16 vCPUs (AMD EPYC).", "Our DFT code, r²SCAN single point with band energies (16 atoms, 96 k-points, bands at 4 k-points): 16 s on 4 vCPUs (AMD EPYC).", "Our DFT code, r²SCAN DFPT Γ-point phonons, permittivity and Born charges with their ground state (16 atoms, 72 k-points, further k-points of its own for the field's response): 51 s on 16 vCPUs (AMD EPYC).", "Our DFT code, r²SCAN DFPT Γ-point phonons with their ground state (16 atoms, 280 k-points): 91 s on 16 vCPUs (AMD EPYC).", "pydefect, finite-size charge corrections, 33 runs: 2 to 7 s each on 4 vCPUs (AMD EPYC), summing to 95 s.", "Its runs, timed or not, include those on the perfect crystal, and the semilocal search for the defect's structures."]}}